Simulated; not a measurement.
{"property": "capture of carriers at a defect's level", "host": "germanium", "formula": "Ge", "space_group": "Fd-3m", "defect": "Hg on a site of Ge", "symbol": "Hg_Ge", "level": "(-1/-2)", "series": ["Capture at the levels of Hg_Ge in germanium", "Capture at the (-1/-2) level of Hg_Ge in germanium, alone and with a neighbouring defect", "Capture at the (-1/-2) level of defects on a site of Ge in germanium", "Capture at the (-1/-2) level of Hg on a group-IV site, in several hosts"], "method": "Every value is calculated by DFT, and not measured, in our plane-wave PAW DFT code. Each is under its method's name: the screened hybrid HSE06; DD-r²SCAN, which is r²SCAN with a share of 1/ε∞ = 0.065 of unscreened exact exchange; the middle-range hybrid HISS; or plain r²SCAN, whose gap is too narrow. The cell has 216 sites, on the measured lattice (at 298 K, doi:10.1107/S0021889875010965), with a shifted 2×2×2 k-mesh and smooth cutoffs centred on 360 eV (HSE06 and HISS) and 390 eV (DD-r²SCAN and r²SCAN). The defect's runs and the band edges take large frozen cores for Ge. Each charge's start came from a search of many sites, shapes and spins in r²SCAN and HSE06. HSE06 relaxed those starts. To find two states that a downhill path joins, one charge's structure is then given the other charge and relaxed. Each method relaxed both states at those spins, and followed each along the line through the minima, with closed shells kept unpolarised. Lower electronic states were searched for at both minima's structures, and not at the other points. The points take a looser SCF tolerance than the default, which moved a test's energy by under 0.2 meV. Where the carrier leaves its orbital on the defect, the difference of the two curves is extended as a straight line. Levels have Kumagai and Oba's correction (Phys. Rev. B 89, 195205), and count from that method's own band edges. Cross-sections follow Alkauskas, Yan and Van de Walle (Phys. Rev. B 90, 075202), on each method's anharmonic curves. All take HSE06's electron–phonon coupling with the bands within 26 meV of the edge, uncorrected for the cell's charge, and a point charge's Sommerfeld factor at HSE06's harmonic mean mass. That analysis is by our own code. There is no spin–orbit coupling, dispersion term, vibrational entropy or narrowing of the gap by vibrations.", "lab_check": {"result": "This kind missed most of the marks that were set before it was compared with measurements. Only its levels passed. The figures are HSE06's, mostly for Si, Ge and GaN, and no gate oxide or silicon nitride was checked.", "levels": "Passed in HSE06 and DD-r²SCAN, and missed in the other two. 55 of 57 were found, and missed by 0.13 eV on average (10% of the gap), and by up to 0.67. DD-r²SCAN's missed by 0.13, HISS's by 0.18 and r²SCAN's by 0.28. Differences within a host missed by 0.14 eV, which is 90% of their mean size, though those over 0.2 eV had the right sign in 93% of pairs. The only three in oxides (Ga₂O₃ and ZnO) were all about 0.4 eV too shallow (34 to 71% of their depth). HSE06's gaps of GaN and AlN are 8% too narrow, and the other hybrids' 5 to 16% too wide. Oxides' gaps may be further off.", "relaxation_energies": "Missed. 20 were too large by 0.17 eV on average (53% of the measured mean), as an offset and not a factor, and the other hybrids' were larger still. In GaN about 0.07 eV of that comes from how the measured ones are defined. Changes within a host were good to 28%, and those over 0.1 eV had the right sign in 96% of pairs. Ten phonon energies were 37% too low, largely as they leave out the ions beyond the cell.", "light": "Missed. All 16 energies were too low, by 0.45 eV on average (17%; DD-r²SCAN's missed by 12% and HISS's by 11%) and by up to 1.3 in ZnO, though changes over 0.2 eV within a host all had the right sign. Ten widths in GaN were within 11% on average, but their order was unreliable.", "cross_sections": "Missed badly. 30 of 44 got a value. The 16 that release under three times their relaxation energy were off by a median factor of 10, and by up to 10⁵. The other 14 were off by a median factor of about 6,000, and by up to 10¹⁰ or more, nearly all too low, as were all 7 at attractive centres.", "barriers": "Missed. The cross-sections' own had a value for only 11, which missed by 0.02 eV on average, or as much as their size. Of the 16 classical barriers on the curves, 8 were under 0.1 eV, and the rest were 0.12 to 2.3 eV. So a high barrier or a small cross-section here doesn't show that the real capture is slow."}, "known_error": "A random sample, of 69 levels of 25 defects, was repeated in HSE06 in a cell about twice as large, at one k-point. In gaps over 2 eV the levels moved by 0.3% of the gap on average, the relaxation energies by 1.5% of their mean and the barriers by 5% of theirs. In narrower gaps those were 1.3%, 7% and 27%, the last mostly in a few cases. Cross-sections typically moved under twofold, but at worst by over 10⁵ (in Ge). By the later, fuller set of those repeats, about one in nine distances between the minima, and one in seven Huang–Rhys factors, moved by 10% or more. Searching 26 crossings in all coordinates changed their barriers by about 20% of their mean, and lowered 5 by over 0.1 eV. In a small cell, VASP's HSE06 repeated 172 sums of the two relaxation energies to 0.3% of their mean in the wider gaps, and to 0.5% in the narrower. In one more it ended in another electronic state, and was 55% higher. A barrier that rests on an extended curve is rough. Searching 47 defects again, with three times the random moves, found a state that was over 0.1 eV lower at 5 of their 154 stable charges (3%), all in oxides.", "definitions": "Q is the mass-weighted distance along the straight line from the higher charge's minimum (x = 0) to the lower's (x = 1). A charge's relaxation energy is its energy at the other's structure above its own minimum. Its phonon energy is from the cell's curvature along Q about that minimum, and its Huang–Rhys factor counts the phonons in its relaxation. A barrier on the curves is the least classical energy at which the two states meet, with the carrier at its band's edge. Tunnelling or a crossing off the line can make a real activation energy far lower, and a repulsive centre's field adds to it. Marcus's is (released − λ)²/4λ, for the mean relaxation energy λ, where the two are within twofold. A capture is inverted if it releases more than the final charge's relaxation energy. Light's energies are vertical ones, between the level and that band's edge. They're given where they lie in the gap and both charges keep the carrier on the defect, and don't show that it glows. A width is at half height, for a Gaussian. It takes one vibration along the line for all those in the cell, and so is narrower than they would give wherever soft and stiff ones both take part. A cross-section is for direct capture by many phonons alone, into one final structure, and is the coefficient over √(3kT/m), with the density-of-states mass. It leaves out capture through excited or hydrogen-like states, other vibrations, Auger capture and light, so a real one can be far larger. The carrier is taken to be in its band, though many oxides trap holes by themselves. A host's atom between the sites, with an empty site beside it, has sometimes just swung aside by about 1 Å, with its bonds whole. A small v is a vacancy.", "notes_with_values_in_HSE06_unless_they_name_another_method": ["Some of these results are doubtful; see the notes after them."], "band_gap_eV": {"HSE06": 0.79, "DD-r²SCAN": 0.7, "HISS": 1.06, "r²SCAN": 0.45}, "level_above_valence_band_eV": {"HSE06": 0.32, "DD-r²SCAN": 0.32, "HISS": 0.4, "r²SCAN": 0.26}, "distance_between_the_minima_u½Å": {"HSE06": 1.55, "DD-r²SCAN": 1.28, "HISS": 1.9, "r²SCAN": 1.09}, "longest_move_of_an_atom_Å": {"HSE06": 0.05, "DD-r²SCAN": 0.04, "HISS": 0.07, "r²SCAN": 0.03}, "states": [{"charge": -1, "net_spin_μB": 1, "structure_in_HSE06": "One Hg lies on a 4-fold site of Ge, with 4 Ge at 2.50 to 2.55 Å.", "relaxation_energy_eV": {"HSE06": 0.04, "DD-r²SCAN": 0.03, "HISS": 0.07, "r²SCAN": 0.02}, "phonon_energy_meV": {"HSE06": 12, "DD-r²SCAN": 13, "HISS": 13, "r²SCAN": 14}, "Huang_Rhys_factor": {"HSE06": 3.4, "DD-r²SCAN": 2.6, "HISS": 5.1, "r²SCAN": 1.7}}, {"charge": -2, "net_spin_μB": 0, "structure_in_HSE06": "One Hg lies on a 4-fold site of Ge, with 4 Ge at 2.50 Å.", "relaxation_energy_eV": {"HSE06": 0.06, "DD-r²SCAN": 0.04, "HISS": 0.09, "r²SCAN": 0.03}, "phonon_energy_meV": {"HSE06": 14, "DD-r²SCAN": 15, "HISS": 15, "r²SCAN": 15}, "Huang_Rhys_factor": {"HSE06": 4.1, "DD-r²SCAN": 2.9, "HISS": 6.3, "r²SCAN": 2.1}}], "electron_capture": {"reaction": "Hg_Ge(-1) + e⁻ → Hg_Ge(-2)", "centre": "repulsive", "energy_released_eV": {"HSE06": 0.47, "DD-r²SCAN": 0.38, "HISS": 0.66, "r²SCAN": 0.19}, "barrier_on_the_curves_eV": {"HSE06": 0.45, "DD-r²SCAN": 0.37, "HISS": 0.7, "r²SCAN": 0.13}, "Marcus's_barrier_eV": {"HSE06": 0.89, "DD-r²SCAN": 0.74, "HISS": 1.04, "r²SCAN": 0.24}, "emitted_light_eV": {"HSE06": 0.41, "DD-r²SCAN": 0.34, "HISS": 0.57, "r²SCAN": 0.16}, "its_width_at_0_K_eV": {"HSE06": 0.07, "DD-r²SCAN": 0.06, "HISS": 0.09, "r²SCAN": 0.05}, "absorbed_light_that_frees_the_carrier_eV": {"HSE06": 0.51, "DD-r²SCAN": 0.42, "HISS": 0.73, "r²SCAN": 0.21}, "doubts_on_the_cross_section": "In HSE06 the capture releases over three times its relaxation energy, where one vibration gives far too little, and other routes usually take over. The coupling along the line is very weak, as it is where symmetry forbids it, so other vibrations, or a band just past the edge, may carry the capture.", "direct_multiphonon_cross_section_at_300_K_cm²": {"HSE06": 2.7e-24, "DD-r²SCAN": 3.5e-23, "HISS": "under 1e-24", "r²SCAN": 3.6e-20}, "in_HSE06": {"coupling_eV_per_u½Å": 0.0005, "coupling_taken_at": "Hg_Ge(-1)", "Sommerfeld_factor_at_300_K": 0.17, "coefficient_at_300_K_cm³_per_s": 6.8e-17, "cross_section_cm²": {"150 K": "under 1e-24", "450 K": 1.8e-22}}}, "hole_capture": {"reaction": "Hg_Ge(-2) + h⁺ → Hg_Ge(-1)", "centre": "attractive", "energy_released_eV": {"HSE06": 0.32, "DD-r²SCAN": 0.32, "HISS": 0.4, "r²SCAN": 0.26}, "barrier_rests_on_an_extended_curve_in": "HSE06, DD-r²SCAN, HISS and r²SCAN", "barrier_on_the_curves_eV": {"HSE06": 0.51, "DD-r²SCAN": 0.75, "HISS": 0.64, "r²SCAN": 0.63}, "Marcus's_barrier_eV": {"HSE06": 0.37, "DD-r²SCAN": 0.5, "HISS": 0.33, "r²SCAN": 0.47}, "emitted_light_eV": {"HSE06": 0.28, "DD-r²SCAN": 0.29, "HISS": 0.34, "r²SCAN": 0.23}, "its_width_at_0_K_eV": {"DD-r²SCAN": 0.05, "HISS": 0.06}, "absorbed_light_that_frees_the_carrier_eV": {"HSE06": 0.38, "DD-r²SCAN": 0.37, "HISS": 0.5, "r²SCAN": 0.29}, "no_cross_section": "No usable electron–phonon coupling was obtained."}, "agreement_between_methods": {"the_level_lies": {"in the gap's lower half": "HSE06, DD-r²SCAN and HISS", "in the gap's upper half": "r²SCAN"}, "the_lower_barrier_on_the_curves_is": {"the electron's": "HSE06, DD-r²SCAN and r²SCAN", "the hole's": "HISS"}, "the_electron's_capture_is": {"inverted": "HSE06, DD-r²SCAN, HISS and r²SCAN"}, "the_hole's_capture_is": {"inverted": "HSE06, DD-r²SCAN, HISS and r²SCAN"}, "range_of_λ_among_the_hybrids_as_percent_of_its_mean": 72}, "atoms_in_HSE06": {"orbital_that_takes_the_carrier": "By Löwdin's projections at x = 0.5 and one k-point, which can make like atoms differ, it has 15% on Ge3 (mostly p) and 15% on Ge4 (mostly p), and 22% on the half of the atoms that is furthest from the defect.", "bonds_and_near_distances_that_change_most_Å_from_-1_to_-2": ["Ge4–Hg1 2.546 → 2.502", "Ge3–Hg1 2.546 → 2.502", "Ge8–Ge6 2.455 → 2.433", "Ge5–Ge7 2.455 → 2.433", "Ge4–Ge6 2.446 → 2.425", "Ge5–Ge3 2.446 → 2.425"], "columns": "atom | place at x = 0, in Å from the defect's middle | move to x = 1, in Å | moments at x = 0 and 1, in μB", "nearest_atoms": ["Hg1 | 0.00 0.00 0.00 | -0.04 0.00 0.00 | 0.11 0.00", "Ge1 | 1.40 -1.47 1.47 | 0.00 0.02 -0.02 | 0.02 0.00", "Ge2 | 1.40 1.47 -1.47 | 0.00 -0.02 0.02 | 0.02 0.00", "Ge3 | -1.54 -1.43 -1.43 | 0.05 -0.01 -0.01 | 0.11 0.00", "Ge4 | -1.54 1.43 1.43 | 0.05 0.01 0.01 | 0.11 0.00", "Ge5 | -0.06 -2.81 -2.81 | -0.02 -0.03 -0.03 | 0.03 0.00", "Ge6 | -0.06 2.81 2.81 | -0.02 0.03 0.03 | 0.03 0.00", "Ge7 | -1.45 -4.24 -4.24 | 0.00 -0.02 -0.02 | 0.03 0.00", "Ge8 | -1.45 4.24 4.24 | 0.00 0.02 0.02 | 0.03 0.00"]}, "curves_in_HSE06": {"columns": "x | Q in u½Å | the cell's energy in eV above its own minimum, of Hg_Ge(-1) | of Hg_Ge(-2). Brackets mark a point that the curve leaves out, as one charge's electrons are changing their state there or before it, and a dash one that wasn't obtained.", "points": ["-7.40 | -11.48 | 2.569 | (3.301)", "-5.39 | -8.36 | 1.390 | (2.134)", "-3.58 | -5.55 | 0.608 | 1.146", "-1.81 | -2.81 | 0.151 | 0.444", "0.00 | 0.00 | 0.000 | 0.057", "0.25 | 0.39 | 0.003 | 0.032", "0.50 | 0.78 | 0.011 | 0.014", "0.75 | 1.16 | 0.024 | 0.004", "1.00 | 1.55 | (0.042) | 0.000", "2.56 | 3.97 | (0.189) | 0.141", "4.21 | 6.53 | – | 0.600", "5.91 | 9.16 | – | 1.395", "7.73 | 11.99 | – | 2.587"]}, "host_crystal": {"primitive_cell_Å": ["0.0000 2.8289 -2.8289", "-2.8285 -2.8288 0.0000", "0.0000 2.8289 2.8289"], "supercell_matrix": [[3, 6, 3], [3, 0, 3], [3, 0, -3]], "nearest_image_Å": 17, "means_over_directions_in_HSE06": {"optical_permittivity": 15.36, "static_permittivity": 15.4}, "masses_of_one_band_and_valley_in_HSE06": {"electron": {"density_of_states": 0.21, "harmonic_mean": 0.12}, "hole": {"density_of_states": 0.39, "harmonic_mean": 0.077}}}, "notes_on_the_results": {"notes_with_values_in_HSE06_unless_they_name_another_method": ["In HSE06 and r²SCAN the carrier changes its orbital on the defect between the minima. The curves keep to one orbital, so barriers beyond that change are less sure.", "In r²SCAN the carrier's orbital reaches across much of the cell, so its values may depend on the cell's size."]}, "run_times": ["HSE06 relaxation and search for lower electronic states in our DFT code, 3 runs (216 atoms): 37 to 59 s each on one H200.", "HSE06 in our DFT code: both charges' relaxations, the points of both curves, and the searches for lower electronic states (216 atoms): 413 s on one H200.", "HSE06 relaxation of the perfect supercell, and band edges in the primitive cell, in our DFT code (216 atoms): 15 s on one H100.", "HSE06 electron–phonon couplings with the band edges in our DFT code (216 atoms): 174 s on one H200.", "DD-r²SCAN in our DFT code: both charges' relaxations, the points of both curves, and the searches for lower electronic states (216 atoms): 505 s on one H200.", "DD-r²SCAN relaxation of the perfect supercell, and band edges in the primitive cell, in our DFT code (216 atoms): 21 s on one H200.", "HISS in our DFT code: both charges' relaxations, the points of both curves, and the searches for lower electronic states (216 atoms): 373 s on one H200.", "HISS relaxation of the perfect supercell, and band edges in the primitive cell, in our DFT code (216 atoms): 36 s on one H200.", "r²SCAN in our DFT code: both charges' relaxations, the points of both curves, and the searches for lower electronic states (216 atoms): 3,631 s on 32 vCPUs (Intel Xeon).", "r²SCAN relaxation of the perfect supercell, and band edges in the primitive cell, in our DFT code (216 atoms): 46 s on 32 vCPUs (AMD EPYC)."]}